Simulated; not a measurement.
{"formula": "Ra2SrPuO6", "space_group": "P2_1/c", "property": "Bader charges", "method": {"name": "r²SCAN+U (U = 1 eV on Pu), with Bader's analysis of the density", "program": "our DFT code", "known_error": "In our tests on over 100 crystals, our DFT code's and VASP's mean charges of an element differed by 0.01 e in the median, and by about 0.3 e at most, in perchlorates, where our DFT code's match a calculation with all the electrons."}, "notes": ["A Bader charge is not an oxidation state: in a salt it's usually smaller, and in an alloy it also counts how the atoms share the space.", "Our own script averages the atoms' charges, and gives any maximum of the density on a bond between two like atoms of a non-metal or metalloid to those atoms.", "The values leave out spin–orbit coupling.", "The remaining notes are on the crystal's structure and ground state.", "Nearly all the compounds of Ra from which the hull is built are copies of like elements' compounds, so a missing competing phase is likelier than usual.", "With spin–orbit coupling a gap in r²SCAN+U is usually too narrow, so it needn't be nearer the real one than the gap without.", "r²SCAN+U can choose the wrong magnetic order, or give one to a crystal that really has none."], "caution": "The crystal's structure or ground state is in some doubt; see the notes after the results.", "structure": {"cell": {"a": 6.354, "b": 6.28, "c": 10.879, "beta": 125.15}, "sites": [["Ra", "4e", 0.2545, 0.0151, 0.7509], ["Sr", "2a", 0, 0, 0], ["Pu", "2d", 0.5, 0, 0.5], ["O", "4e", 0.2043, 0.0117, 0.2723], ["O", "4e", 0.2863, 0.7089, 0.0335], ["O", "4e", 0.3303, 0.2494, 0.0375]], "relaxed_in": "r²SCAN+U (U = 1 eV on Pu)", "starting_structure": "a guess, made by putting other elements into another crystal's structure, with its cell estimated from like compounds, by learned potentials and a fit to DFT's volumes"}, "values": {"mean_charges_e": {"Ra": 1.62, "Sr": 1.59, "Pu": 2.63, "O": -1.25}, "mean_basin_volumes_Å3": {"Ra": 27.8, "Sr": 15.9, "Pu": 13.6, "O": 15.4}}, "ground_state": {"method": "r²SCAN+U", "program": "our DFT code", "energy_above_hull_meV_per_atom": 0, "magnetic_order": "antiferromagnetic"}, "notes_on_the_results": {"notes": ["The remaining notes are on the crystal's structure and ground state.", "The ground state's moments on plutonium are the spins alone, without the orbital moments that spin–orbit coupling brings. The real moments on plutonium, and their order, may be quite different, or they may vanish.", "The ground state's band edges weren't searched for again with spin–orbit coupling, so its gap with that may be too wide."]}, "run_times": {"this_property": ["Our DFT code, r²SCAN+U single point with Bader charges (40 atoms, 54 k-points, spin-polarised): 1.9 min on 16 vCPUs (Intel Xeon)."]}}